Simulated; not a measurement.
{"formula": "CaY2PtO6", "space_group": "P2_1/c", "property": "spin–orbit splittings at the band edges", "method": {"name": "r²SCAN with spin–orbit coupling", "program": "dft", "known_error": "In our tests on 11 semiconductors with no atom heavier than tellurium, r²SCAN's split-off energies were typically 5% under the measured ones (in Carrier and Wei, arXiv:cond-mat/0403409), while its gaps are usually too narrow, and its spin splittings have had only one test against measurement (Sakano et al., arXiv:1205.3005)."}, "notes": ["The bands, and so the gap, were made self-consistent with spin–orbit coupling, with no atom moved.", "The crystal has an inversion, which with time reversal keeps every level twofold, so no band's spins are split.", "Coordinates of k are in the reciprocal axes of the conventional cell.", "The remaining notes are on the crystal's structure and ground state.", "In our tests on compounds of Rh, Ir, Pd, Pt or Au with oxygen or a halogen, the gap in r²SCAN was typically 30 to 50% narrower than HSE06's, which may itself be too wide."], "values": {"r²SCAN_gap_without_the_coupling_eV": 2.64, "r²SCAN_gap_with_the_coupling_eV": 2.58, "valence_top_at": "zone-boundary point k = (0.5, 0, −1)", "conduction_bottom_at": "zone-boundary point k = (0.5, 0.5, −0.5)", "valence_spin_splitting_meV": 0, "valence_spin_splitting_coefficient_α_eV_Å": 0, "conduction_spin_splitting_meV": 0, "conduction_spin_splitting_coefficient_α_eV_Å": 0}, "structure": {"cell": {"a": 5.464, "b": 5.833, "c": 9.645, "beta": 124.56}, "sites": [["Ca", "2a", 0, 0, 0], ["Y", "4e", 0.2663, 0.0662, 0.7436], ["Pt", "2d", 0.5, 0, 0.5], ["O", "4e", 0.1279, 0.0734, 0.2694], ["O", "4e", 0.2555, 0.6775, 0.0589], ["O", "4e", 0.4121, 0.2095, 0.0812]], "relaxed_in": "r²SCAN", "starting_structure": "a guess, made by putting other elements into a known structure and scaling its cell"}, "ground_state": {"method": "r²SCAN", "program": "dft", "energy_above_hull_meV_per_atom": 67, "magnetic_order": "none"}, "notes_on_the_results": {"notes": ["Without the coupling, the valence edge at the zone-boundary point k = (0.5, 0, −1) has three levels within 417 meV. With it, the second pair of levels there lies 244 meV lower than the first, and the third 529 meV lower. The closest fit to one threefold level has a split-off energy of 302 meV. That doesn't count as a value, since levels so far apart may be unrelated, and fit by chance.", "Without the coupling, the conduction edge isn't a threefold level that lies clear of the other bands, so it gets no split-off energy."]}, "run_times": {"this_property": ["r²SCAN+SOC single point with band energies (20 atoms, 36 k-points, with a search for the band edges over many further k-points): 18 s on 16 vCPUs (AMD EPYC)."]}}